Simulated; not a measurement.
{"material": "amorphous Be₂La₂O₅ on GaN", "family": "amorphous insulators on GaN and silicon carbide", "design": {"channel": "GaN", "host": "Be", "guest": "La", "share": 0.5, "nitrogen": 0}, "what": "one periodic stack of amorphous Be₂La₂O₅ and GaN(0001), with two interfaces", "formula": "Be26Ga120La26H18N120O74", "method": "Quenched from the melt with the learned potential PET-MAD, and partly relaxed in r²SCAN with the channel's inner planes held. The barriers use this stack's line-up, HSE06 edges for the channel, and dielectric-dependent PBE0 edges for the vibrating glass. The channel is two mirrored halves, whose backs are capped with hydrogen and face each other across a gap.", "check_against_measurements": {"summary": "Barriers for holes were compared with 18 photoemission values from three groups, mostly of simple oxides on GaN. A change of insulator within one group's values was 0.63 eV off, against 1.03 eV for predicting no change, but among the metal oxides alone it was hardly better than predicting no change. Barriers for electrons failed the same check (1.6 eV off, no better than no change), and oxynitrides, the interface's own dipole and the other properties are unchecked.", "properties": {"barrier for holes": {"bar": "missed, with an error in a change of 0.63 eV, where 0.5 was allowed and predicting no change gives 1.03", "least_change_taken_as_resolved": "0.65 eV"}}, "failed": {"barrier for electrons": "an error in a change of 1.63 eV, against a bar of 0.50 and 1.60 for predicting no change"}}, "known_limit": "Against 12 measured cases on GaN and SiC, ten of this method's conduction edges were within about 0.8 eV, as often high as low. MgO's was about 3 eV too low, and that of an oxide of Al and Ti 1.5 eV too high. So a change in the barrier for electrons between insulators was no better than predicting none.", "caveats": ["By our own rule, a cell is partly crystallised if its cations' strongest Bragg peak is over half a perfect crystal's. Glassy ones have 0.15 to 0.4 of it, and some lie between.", "The hybrid's gaps of these glasses can miss those of real films by about 2 eV either way. Silica's is 9.9 eV against a measured 8.9 (Afanas'ev and Stesmans, 2000), and MgO's barriers on GaN are 2.3 eV for holes and 0.1 for electrons, against a measured 1.2 and 2.8 (Supardan and colleagues, 2019)."], "against_photoemission": "This very pair wasn't compared. In the check's La₂O₃ on GaN, the barrier for holes is 0.97 eV below one group's measured value. This design may miss by another amount.", "quench_ps": 14.1, "partly_crystallised": false, "strongest_bragg_peak_of_the_cations": 0.146, "barriers_ev": {"electrons": 1.69, "holes": 1.052}, "r2scan_gap_at_one_k_point_ev": 2.27, "largest_force_left_ev_angstrom": 0.135, "structure_from_learned_potential": {"lattice_angstrom": [[9.567, 5.524, 0.0], [-9.567, 5.524, 0.0], [0.0, 0.0, 46.231]], "sites_fractional": [["Ga", 0.9934, 0.493, 0.6059], ["Ga", 0.1622, 0.8279, 0.606], ["Ga", 0.0032, 0.9977, 0.6046], ["Ga", 0.1628, 0.3328, 0.6041], ["Ga", 0.331, 0.6647, 0.6056], ["Ga", 0.3343, 0.1631, 0.605], ["Ga", 0.4907, 0.4937, 0.6048], ["Ga", 0.6661, 0.8291, 0.6084], ["Ga", 0.4982, 0.9941, 0.6065], ["Ga", 0.6603, 0.327, 0.6069], ["Ga", 0.8263, 0.6538, 0.6093], ["Ga", 0.832, 0.164, 0.6073], ["N", 0.1611, 0.6613, 0.5931], ["N", 0.3309, 0.9945, 0.5921], ["N", 0.1692, 0.1677, 0.5922], ["N", 0.3276, 0.4983, 0.5905], ["N", 0.5011, 0.8307, 0.5931], ["N", 0.4976, 0.3292, 0.5922], ["N", 0.6643, 0.6611, 0.5944], ["N", 0.8334, 0.9974, 0.5937], ["N", 0.6642, 0.1615, 0.5936], ["N", 0.8275, 0.4935, 0.5927], ["N", 0.9924, 0.8234, 0.5938], ["N", 0.9943, 0.3284, 0.5917], ["Ga", 0.166, 0.6657, 0.5507], ["Ga", 0.3333, 0.9991, 0.5502], ["Ga", 0.1675, 0.1674, 0.55], ["Ga", 0.3327, 0.5001, 0.5495], ["Ga", 0.5006, 0.8331, 0.5508], ["Ga", 0.5001, 0.3329, 0.5502], ["Ga", 0.6672, 0.6665, 0.5514], ["Ga", 0.8328, 0.9998, 0.551], ["Ga", 0.6667, 0.1662, 0.551], ["Ga", 0.8325, 0.4996, 0.5507], ["Ga", 0.9985, 0.831, 0.5509], ["Ga", 0.9989, 0.3327, 0.5501], ["N", 0.0, 0.5, 0.5369], ["N", 0.1667, 0.8333, 0.5369], ["N", 0.0, 0.0, 0.5369], ["N", 0.1667, 0.3333, 0.5369], ["N", 0.3333, 0.6667, 0.5369], ["N", 0.3333, 0.1667, 0.5369], ["N", 0.5, 0.5, 0.5369], ["N", 0.6667, 0.8333, 0.5369], ["N", 0.5, 0.0, 0.5369], ["N", 0.6667, 0.3333, 0.5369], ["N", 0.8333, 0.6667, 0.5369], ["N", 0.8333, 0.1667, 0.5369], ["Ga", 0.0, 0.5, 0.4945], ["Ga", 0.1667, 0.8333, 0.4945], ["Ga", 0.0, 0.0, 0.4945], ["Ga", 0.1667, 0.3333, 0.4945], ["Ga", 0.3333, 0.6667, 0.4945], ["Ga", 0.3333, 0.1667, 0.4945], ["Ga", 0.5, 0.5, 0.4945], ["Ga", 0.6667, 0.8333, 0.4945], ["Ga", 0.5, 0.0, 0.4945], ["Ga", 0.6667, 0.3333, 0.4945], ["Ga", 0.8333, 0.6667, 0.4945], ["Ga", 0.8333, 0.1667, 0.4945], ["N", 0.1667, 0.6667, 0.4807], ["N", 0.3333, 1.0, 0.4807], ["N", 0.1667, 0.1667, 0.4807], ["N", 0.3333, 0.5, 0.4807], ["N", 0.5, 0.8333, 0.4807], ["N", 0.5, 0.3333, 0.4807], ["N", 0.6667, 0.6667, 0.4807], ["N", 0.8333, 1.0, 0.4807], ["N", 0.6667, 0.1667, 0.4807], ["N", 0.8333, 0.5, 0.4807], ["N", 0.0, 0.8333, 0.4807], ["N", 1.0, 0.3333, 0.4807], ["Ga", 0.1667, 0.6667, 0.4384], ["Ga", 0.3333, 1.0, 0.4384], ["Ga", 0.1667, 0.1667, 0.4384], ["Ga", 0.3333, 0.5, 0.4384], ["Ga", 0.5, 0.8333, 0.4384], ["Ga", 0.5, 0.3333, 0.4384], ["Ga", 0.6667, 0.6667, 0.4384], ["Ga", 0.8333, 1.0, 0.4384], ["Ga", 0.6667, 0.1667, 0.4384], ["Ga", 0.8333, 0.5, 0.4384], ["Ga", 0.0, 0.8333, 0.4384], ["Ga", 1.0, 0.3333, 0.4384], ["N", 0.0, 0.5, 0.4245], ["N", 0.1667, 0.8333, 0.4245], ["N", 0.0, 0.0, 0.4245], ["N", 0.1667, 0.3333, 0.4245], ["N", 0.3333, 0.6667, 0.4245], ["N", 0.3333, 0.1667, 0.4245], ["N", 0.5, 0.5, 0.4245], ["N", 0.6667, 0.8333, 0.4245], ["N", 0.5, 0.0, 0.4245], ["N", 0.6667, 0.3333, 0.4245], ["N", 0.8333, 0.6667, 0.4245], ["N", 0.8333, 0.1667, 0.4245], ["Ga", 0.0, 0.5, 0.3822], ["Ga", 0.1667, 0.8333, 0.3822], ["Ga", 0.0, 0.0, 0.3822], ["Ga", 0.1667, 0.3333, 0.3822], ["Ga", 0.3333, 0.6667, 0.3822], ["Ga", 0.3333, 0.1667, 0.3822], ["Ga", 0.5, 0.5, 0.3822], ["Ga", 0.6667, 0.8333, 0.3822], ["Ga", 0.5, 0.0, 0.3822], ["Ga", 0.6667, 0.3333, 0.3822], ["Ga", 0.8333, 0.6667, 0.3822], ["Ga", 0.8333, 0.1667, 0.3822], ["N", 0.1667, 0.6667, 0.3683], ["N", 0.3333, 1.0, 0.3683], ["N", 0.1667, 0.1667, 0.3683], ["N", 0.3333, 0.5, 0.3683], ["N", 0.5, 0.8333, 0.3683], ["N", 0.5, 0.3333, 0.3683], ["N", 0.6667, 0.6667, 0.3683], ["N", 0.8333, 1.0, 0.3683], ["N", 0.6667, 0.1667, 0.3683], ["N", 0.8333, 0.5, 0.3683], ["N", 0.0, 0.8333, 0.3683], ["N", 1.0, 0.3333, 0.3683], ["H", 0.3333, 1.0, 0.3463], ["H", 0.1667, 0.1667, 0.3463], ["H", 0.3333, 0.5, 0.3463], ["H", 0.5, 0.8333, 0.3463], ["H", 0.6667, 0.6667, 0.3463], ["H", 0.6667, 0.1667, 0.3463], ["H", 0.8333, 0.5, 0.3463], ["H", 0.0, 0.8333, 0.3463], ["H", 1.0, 0.3333, 0.3463], ["Ga", 0.0058, 0.5023, 0.0027], ["Ga", 0.1668, 0.8368, 0.0018], ["Ga", 0.9996, 0.0006, 0.0015], ["Ga", 0.1661, 0.3336, 0.0013], ["Ga", 0.3355, 0.6665, 0.0002], ["Ga", 0.3322, 0.1662, 0.9993], ["Ga", 0.5016, 0.5064, 0.0018], ["Ga", 0.672, 0.8409, 0.9975], ["Ga", 0.5016, 0.0044, 0.9986], ["Ga", 0.675, 0.337, 0.9988], ["Ga", 0.8398, 0.6746, 0.9985], ["Ga", 0.8391, 0.1693, 0.0021], ["N", 0.1718, 0.6711, 0.0144], ["N", 0.3362, 0.0031, 0.0141], ["N", 0.167, 0.168, 0.014], ["N", 0.3323, 0.5003, 0.0151], ["N", 0.5022, 0.8355, 0.0121], ["N", 0.5045, 0.3364, 0.0122], ["N", 0.6716, 0.6732, 0.0126], ["N", 0.8337, 0.0008, 0.0149], ["N", 0.67, 0.1692, 0.0134], ["N", 0.8379, 0.5057, 0.0131], ["N", 0.0007, 0.8362, 0.0154], ["N", 0.0029, 0.3358, 0.0158], ["Ga", 0.1679, 0.6676, 0.0566], ["Ga", 0.3342, 0.0007, 0.0561], ["Ga", 0.1668, 0.1666, 0.0563], ["Ga", 0.3329, 0.5001, 0.0568], ["Ga", 0.5009, 0.834, 0.0553], ["Ga", 0.5007, 0.3333, 0.0555], ["Ga", 0.6683, 0.6687, 0.0555], ["Ga", 0.833, 0.9994, 0.0565], ["Ga", 0.6667, 0.1669, 0.0559], ["Ga", 0.8334, 0.501, 0.0559], ["Ga", 0.9997, 0.8333, 0.0568], ["Ga", 0.0005, 0.3333, 0.0573], ["N", 0.0, 0.5, 0.07], ["N", 0.1667, 0.8333, 0.07], ["N", 0.0, 0.0, 0.07], ["N", 0.1667, 0.3333, 0.07], ["N", 0.3333, 0.6667, 0.07], ["N", 0.3333, 0.1667, 0.07], ["N", 0.5, 0.5, 0.07], ["N", 0.6667, 0.8333, 0.07], ["N", 0.5, 0.0, 0.07], ["N", 0.6667, 0.3333, 0.07], ["N", 0.8333, 0.6667, 0.07], ["N", 0.8333, 0.1667, 0.07], ["Ga", 0.0, 0.5, 0.1124], ["Ga", 0.1667, 0.8333, 0.1124], ["Ga", 0.0, 0.0, 0.1124], ["Ga", 0.1667, 0.3333, 0.1124], ["Ga", 0.3333, 0.6667, 0.1124], ["Ga", 0.3333, 0.1667, 0.1124], ["Ga", 0.5, 0.5, 0.1124], ["Ga", 0.6667, 0.8333, 0.1124], ["Ga", 0.5, 0.0, 0.1124], ["Ga", 0.6667, 0.3333, 0.1124], ["Ga", 0.8333, 0.6667, 0.1124], ["Ga", 0.8333, 0.1667, 0.1124], ["N", 0.1667, 0.6667, 0.1262], ["N", 0.3333, 1.0, 0.1262], ["N", 0.1667, 0.1667, 0.1262], ["N", 0.3333, 0.5, 0.1262], ["N", 0.5, 0.8333, 0.1262], ["N", 0.5, 0.3333, 0.1262], ["N", 0.6667, 0.6667, 0.1262], ["N", 0.8333, 1.0, 0.1262], ["N", 0.6667, 0.1667, 0.1262], ["N", 0.8333, 0.5, 0.1262], ["N", 0.0, 0.8333, 0.1262], ["N", 1.0, 0.3333, 0.1262], ["Ga", 0.1667, 0.6667, 0.1685], ["Ga", 0.3333, 1.0, 0.1685], ["Ga", 0.1667, 0.1667, 0.1685], ["Ga", 0.3333, 0.5, 0.1685], ["Ga", 0.5, 0.8333, 0.1685], ["Ga", 0.5, 0.3333, 0.1685], ["Ga", 0.6667, 0.6667, 0.1685], ["Ga", 0.8333, 1.0, 0.1685], ["Ga", 0.6667, 0.1667, 0.1685], ["Ga", 0.8333, 0.5, 0.1685], ["Ga", 0.0, 0.8333, 0.1685], ["Ga", 1.0, 0.3333, 0.1685], ["N", 0.0, 0.5, 0.1824], ["N", 0.1667, 0.8333, 0.1824], ["N", 0.0, 0.0, 0.1824], ["N", 0.1667, 0.3333, 0.1824], ["N", 0.3333, 0.6667, 0.1824], ["N", 0.3333, 0.1667, 0.1824], ["N", 0.5, 0.5, 0.1824], ["N", 0.6667, 0.8333, 0.1824], ["N", 0.5, 0.0, 0.1824], ["N", 0.6667, 0.3333, 0.1824], ["N", 0.8333, 0.6667, 0.1824], ["N", 0.8333, 0.1667, 0.1824], ["Ga", 0.0, 0.5, 0.2247], ["Ga", 0.1667, 0.8333, 0.2247], ["Ga", 0.0, 0.0, 0.2247], ["Ga", 0.1667, 0.3333, 0.2247], ["Ga", 0.3333, 0.6667, 0.2247], ["Ga", 0.3333, 0.1667, 0.2247], ["Ga", 0.5, 0.5, 0.2247], ["Ga", 0.6667, 0.8333, 0.2247], ["Ga", 0.5, 0.0, 0.2247], ["Ga", 0.6667, 0.3333, 0.2247], ["Ga", 0.8333, 0.6667, 0.2247], ["Ga", 0.8333, 0.1667, 0.2247], ["N", 0.1667, 0.6667, 0.2386], ["N", 0.3333, 1.0, 0.2386], ["N", 0.1667, 0.1667, 0.2386], ["N", 0.3333, 0.5, 0.2386], ["N", 0.5, 0.8333, 0.2386], ["N", 0.5, 0.3333, 0.2386], ["N", 0.6667, 0.6667, 0.2386], ["N", 0.8333, 1.0, 0.2386], ["N", 0.6667, 0.1667, 0.2386], ["N", 0.8333, 0.5, 0.2386], ["N", 0.0, 0.8333, 0.2386], ["N", 1.0, 0.3333, 0.2386], ["H", 0.3333, 1.0, 0.2606], ["H", 0.1667, 0.1667, 0.2606], ["H", 0.3333, 0.5, 0.2606], ["H", 0.5, 0.8333, 0.2606], ["H", 0.6667, 0.6667, 0.2606], ["H", 0.6667, 0.1667, 0.2606], ["H", 0.8333, 0.5, 0.2606], ["H", 0.0, 0.8333, 0.2606], ["H", 1.0, 0.3333, 0.2606], ["O", 0.234, 0.0322, 0.8505], ["La", 0.8054, 0.3671, 0.8539], ["La", 0.4868, 0.7472, 0.6846], ["O", 0.5345, 0.1318, 0.7749], ["Be", 0.7116, 0.5247, 0.8814], ["O", 0.153, 0.653, 0.9179], ["O", 0.0074, 0.2651, 0.7995], ["La", 0.6796, 0.6602, 0.7402], ["O", 0.7285, 0.0842, 0.807], ["O", 0.1874, 0.0884, 0.7891], ["O", 0.9212, 0.8828, 0.8413], ["O", 0.8688, 0.699, 0.9587], ["O", 0.6574, 0.482, 0.8485], ["Be", 0.3164, 0.4814, 0.9514], ["Be", 0.1592, 0.1675, 0.7123], ["La", 0.742, 0.6714, 0.8164], ["Be", 0.1873, 0.1119, 0.6566], ["O", 0.7445, 0.9669, 0.7586], ["La", 0.0506, 0.8146, 0.8677], ["La", 0.0404, 0.6971, 0.7648], ["O", 0.3443, 0.468, 0.9175], ["La", 0.3161, 0.9459, 0.9275], ["O", 0.99, 0.4926, 0.7324], ["O", 0.3155, 0.634, 0.9593], ["O", 0.8014, 0.5727, 0.774], ["O", 0.8515, 0.1825, 0.6478], ["O", 0.1635, 0.3457, 0.9601], ["Be", 0.1271, 0.6468, 0.8217], ["O", 0.8, 0.2068, 0.7276], ["O", 0.4284, 0.4576, 0.6419], ["Be", 0.9289, 0.1881, 0.8944], ["Be", 0.7351, 0.0459, 0.7318], ["Be", 0.7093, 0.9559, 0.7909], ["O", 0.1431, 0.8331, 0.9628], ["La", 0.1872, 0.4866, 0.8896], ["O", 0.8799, 0.1784, 0.963], ["O", 0.4727, 0.9899, 0.6469], ["O", 0.521, 0.9895, 0.8977], ["O", 0.1892, 0.8458, 0.646], ["Be", 0.3338, 0.7223, 0.8526], ["Be", 0.8033, 0.4418, 0.6586], ["Be", 0.9856, 0.3372, 0.6562], ["O", 0.2057, 0.2635, 0.7379], ["O", 0.803, 0.3942, 0.6919], ["O", 0.2584, 0.46, 0.7789], ["Be", 0.0022, 0.8684, 0.72], ["La", 0.2127, 0.4987, 0.7294], ["Be", 0.2944, 0.8651, 0.7236], ["La", 0.4776, 0.3789, 0.6834], ["O", 0.9292, 0.8322, 0.7528], ["O", 0.0312, 0.4901, 0.9628], ["O", 0.3305, 0.8685, 0.7609], ["La", 0.0041, 0.0658, 0.7631], ["O", 0.6485, 0.8256, 0.8095], ["O", 0.4742, 0.5187, 0.9626], ["O", 0.7845, 0.32, 0.8011], ["La", 0.3158, 0.9803, 0.8085], ["La", 0.8926, 0.5434, 0.9297], ["O", 0.6836, 0.8393, 0.6479], ["O", 0.6506, 0.5772, 0.9053], ["Be", 0.8492, 0.0041, 0.9483], ["O", 0.2751, 0.7286, 0.7056], ["O", 0.5023, 0.0221, 0.959], ["O", 0.0281, 0.0252, 0.7145], ["O", 0.1069, 0.5526, 0.7962], ["La", 0.6973, 0.15, 0.9272], ["O", 0.8114, 0.1767, 0.8715], ["Be", 0.3128, 0.4976, 0.6516], ["La", 0.6117, 0.9625, 0.8553], ["La", 0.066, 0.6798, 0.6815], ["Be", 0.8558, 0.2299, 0.801], ["O", 0.0449, 0.0201, 0.6434], ["O", 0.5557, 0.1491, 0.8338], ["O", 0.4266, 0.7058, 0.875], ["O", 0.3498, 0.1725, 0.905], ["O", 0.8955, 0.7686, 0.6952], ["O", 0.9666, 0.3343, 0.9164], ["La", 0.8734, 0.9984, 0.6744], ["La", 0.4282, 0.702, 0.7854], ["O", 0.0271, 0.3349, 0.6906], ["La", 0.092, 0.1329, 0.8368], ["O", 0.1707, 0.6248, 0.8518], ["O", 0.5492, 0.573, 0.7854], ["O", 0.1455, 0.3622, 0.6436], ["O", 0.9797, 0.981, 0.9611], ["Be", 0.7746, 0.6679, 0.6758], ["O", 0.3272, 0.1263, 0.646], ["O", 0.0944, 0.7645, 0.8155], ["O", 0.2067, 0.2144, 0.6812], ["O", 0.6799, 0.9669, 0.7025], ["O", 0.136, 0.8449, 0.7206], ["O", 0.8807, 0.5842, 0.879], ["O", 0.821, 0.6072, 0.6498], ["O", 0.3342, 0.6453, 0.6446], ["Be", 0.9115, 0.3568, 0.7101], ["O", 0.9579, 0.4629, 0.6459], ["O", 0.465, 0.6681, 0.7361], ["O", 0.6992, 0.3496, 0.9584], ["O", 0.3218, 0.3113, 0.8291], ["O", 0.6703, 0.3421, 0.8958], ["O", 0.32, 0.1649, 0.9599], ["O", 0.0689, 0.8988, 0.9159], ["Be", 0.0097, 0.8489, 0.9496], ["La", 0.511, 0.3566, 0.9351], ["La", 0.5515, 0.7019, 0.9211], ["Be", 0.1656, 0.3358, 0.6773], ["Be", 0.6347, 0.1664, 0.8038], ["La", 0.727, 0.359, 0.7523], ["O", 0.4432, 0.0251, 0.7177], ["Be", 0.0067, 0.3318, 0.9506], ["La", 0.6352, 0.1445, 0.682], ["O", 0.6275, 0.6144, 0.6888], ["La", 0.1377, 0.1447, 0.9253], ["La", 0.3767, 0.3365, 0.7785], ["O", 0.6524, 0.3265, 0.6469], ["O", 0.3946, 0.8269, 0.8272], ["O", 0.553, 0.4022, 0.7341], ["Be", 0.1725, 0.612, 0.9484], ["Be", 0.1198, 0.4218, 0.7938], ["O", 0.3102, 0.4755, 0.6866], ["Be", 0.4512, 0.0193, 0.751], ["Be", 0.3292, 0.9831, 0.6489], ["O", 0.6956, 0.8786, 0.9576], ["O", 0.8673, 0.0532, 0.9154], ["La", 0.4471, 0.2564, 0.8611], ["O", 0.0832, 0.2322, 0.8808]]}, "structure_after_r2scan": {"lattice_angstrom": [[9.567, 5.524, 0.0], [-9.567, 5.524, 0.0], [0.0, 0.0, 46.231]], "sites_fractional": [["Ga", 0.9944, 0.4941, 0.6061], ["Ga", 0.1632, 0.8284, 0.6064], ["Ga", 0.0042, 0.9981, 0.6049], ["Ga", 0.164, 0.3341, 0.6044], ["Ga", 0.3325, 0.6655, 0.6056], ["Ga", 0.3354, 0.1641, 0.6054], ["Ga", 0.4916, 0.4943, 0.605], ["Ga", 0.6669, 0.8293, 0.6086], ["Ga", 0.4994, 0.9947, 0.6068], ["Ga", 0.6614, 0.3279, 0.6071], ["Ga", 0.8268, 0.6543, 0.6095], ["Ga", 0.8333, 0.165, 0.6076], ["N", 0.1622, 0.6621, 0.5932], ["N", 0.3319, 0.9954, 0.5923], ["N", 0.1704, 0.1686, 0.5924], ["N", 0.3287, 0.4989, 0.5905], ["N", 0.5023, 0.8316, 0.5931], ["N", 0.4984, 0.3296, 0.5923], ["N", 0.6651, 0.6615, 0.5944], ["N", 0.8346, 0.9982, 0.5938], ["N", 0.6652, 0.1623, 0.5937], ["N", 0.8284, 0.4943, 0.5927], ["N", 0.9934, 0.8238, 0.5939], ["N", 0.9954, 0.3296, 0.5918], ["Ga", 0.166, 0.6658, 0.5509], ["Ga", 0.3335, 0.9993, 0.5505], ["Ga", 0.1678, 0.1677, 0.5503], ["Ga", 0.3328, 0.5001, 0.5496], ["Ga", 0.5008, 0.8333, 0.551], ["Ga", 0.5002, 0.3329, 0.5504], ["Ga", 0.6673, 0.6665, 0.5516], ["Ga", 0.8329, 1.0, 0.5513], ["Ga", 0.6667, 0.1663, 0.5512], ["Ga", 0.8325, 0.4997, 0.5509], ["Ga", 0.9985, 0.8309, 0.5512], ["Ga", 0.999, 0.3329, 0.5503], ["N", 0.0, 0.5, 0.5369], ["N", 0.1667, 0.8333, 0.5369], ["N", 0.0, 0.0, 0.5369], ["N", 0.1667, 0.3333, 0.5369], ["N", 0.3333, 0.6667, 0.5369], ["N", 0.3333, 0.1667, 0.5369], ["N", 0.5, 0.5, 0.5369], ["N", 0.6667, 0.8333, 0.5369], ["N", 0.5, 0.0, 0.5369], ["N", 0.6667, 0.3333, 0.5369], ["N", 0.8333, 0.6667, 0.5369], ["N", 0.8333, 0.1667, 0.5369], ["Ga", 0.0, 0.5, 0.4945], ["Ga", 0.1667, 0.8333, 0.4945], ["Ga", 0.0, 0.0, 0.4945], ["Ga", 0.1667, 0.3333, 0.4945], ["Ga", 0.3333, 0.6667, 0.4945], ["Ga", 0.3333, 0.1667, 0.4945], ["Ga", 0.5, 0.5, 0.4945], ["Ga", 0.6667, 0.8333, 0.4945], ["Ga", 0.5, 0.0, 0.4945], ["Ga", 0.6667, 0.3333, 0.4945], ["Ga", 0.8333, 0.6667, 0.4945], ["Ga", 0.8333, 0.1667, 0.4945], ["N", 0.1667, 0.6667, 0.4807], ["N", 0.3333, 1.0, 0.4807], ["N", 0.1667, 0.1667, 0.4807], ["N", 0.3333, 0.5, 0.4807], ["N", 0.5, 0.8333, 0.4807], ["N", 0.5, 0.3333, 0.4807], ["N", 0.6667, 0.6667, 0.4807], ["N", 0.8333, 1.0, 0.4807], ["N", 0.6667, 0.1667, 0.4807], ["N", 0.8333, 0.5, 0.4807], ["N", 0.0, 0.8333, 0.4807], ["N", 1.0, 0.3333, 0.4807], ["Ga", 0.1667, 0.6667, 0.4384], ["Ga", 0.3333, 1.0, 0.4384], ["Ga", 0.1667, 0.1667, 0.4384], ["Ga", 0.3333, 0.5, 0.4384], ["Ga", 0.5, 0.8333, 0.4384], ["Ga", 0.5, 0.3333, 0.4384], ["Ga", 0.6667, 0.6667, 0.4384], ["Ga", 0.8333, 1.0, 0.4384], ["Ga", 0.6667, 0.1667, 0.4384], ["Ga", 0.8333, 0.5, 0.4384], ["Ga", 0.0, 0.8333, 0.4384], ["Ga", 1.0, 0.3333, 0.4384], ["N", 0.0, 0.5, 0.4245], ["N", 0.1667, 0.8333, 0.4245], ["N", 0.0, 0.0, 0.4245], ["N", 0.1667, 0.3333, 0.4245], ["N", 0.3333, 0.6667, 0.4245], ["N", 0.3333, 0.1667, 0.4245], ["N", 0.5, 0.5, 0.4245], ["N", 0.6667, 0.8333, 0.4245], ["N", 0.5, 0.0, 0.4245], ["N", 0.6667, 0.3333, 0.4245], ["N", 0.8333, 0.6667, 0.4245], ["N", 0.8333, 0.1667, 0.4245], ["Ga", 0.0, 0.5, 0.3822], ["Ga", 0.1667, 0.8333, 0.3822], ["Ga", 0.0, 0.0, 0.3822], ["Ga", 0.1667, 0.3333, 0.3822], ["Ga", 0.3333, 0.6667, 0.3822], ["Ga", 0.3333, 0.1667, 0.3822], ["Ga", 0.5, 0.5, 0.3822], ["Ga", 0.6667, 0.8333, 0.3822], ["Ga", 0.5, 0.0, 0.3822], ["Ga", 0.6667, 0.3333, 0.3822], ["Ga", 0.8333, 0.6667, 0.3822], ["Ga", 0.8333, 0.1667, 0.3822], ["N", 0.1667, 0.6667, 0.3683], ["N", 0.3333, 1.0, 0.3683], ["N", 0.1667, 0.1667, 0.3683], ["N", 0.3333, 0.5, 0.3683], ["N", 0.5, 0.8333, 0.3683], ["N", 0.5, 0.3333, 0.3683], ["N", 0.6667, 0.6667, 0.3683], ["N", 0.8333, 1.0, 0.3683], ["N", 0.6667, 0.1667, 0.3683], ["N", 0.8333, 0.5, 0.3683], ["N", 0.0, 0.8333, 0.3683], ["N", 1.0, 0.3333, 0.3683], ["H", 0.3333, 1.0, 0.3463], ["H", 0.1667, 0.1667, 0.3463], ["H", 0.3333, 0.5, 0.3463], ["H", 0.5, 0.8333, 0.3463], ["H", 0.6667, 0.6667, 0.3463], ["H", 0.6667, 0.1667, 0.3463], ["H", 0.8333, 0.5, 0.3463], ["H", 0.0, 0.8333, 0.3463], ["H", 1.0, 0.3333, 0.3463], ["Ga", 0.0051, 0.5028, 0.0027], ["Ga", 0.167, 0.8381, 0.002], ["Ga", 0.9993, 0.0013, 0.0015], ["Ga", 0.1658, 0.3343, 0.0013], ["Ga", 0.3352, 0.667, 0.0002], ["Ga", 0.3318, 0.1671, 0.9995], ["Ga", 0.5013, 0.5069, 0.0018], ["Ga", 0.6715, 0.8415, 0.9975], ["Ga", 0.5011, 0.0052, 0.9986], ["Ga", 0.675, 0.3377, 0.9989], ["Ga", 0.8398, 0.6752, 0.999], ["Ga", 0.8387, 0.17, 0.0022], ["N", 0.1715, 0.6716, 0.0144], ["N", 0.3363, 0.0042, 0.0143], ["N", 0.1665, 0.1687, 0.0142], ["N", 0.332, 0.501, 0.0152], ["N", 0.5019, 0.8362, 0.0122], ["N", 0.5046, 0.3372, 0.0124], ["N", 0.6714, 0.674, 0.0128], ["N", 0.8336, 0.0014, 0.0149], ["N", 0.6697, 0.1697, 0.0135], ["N", 0.8379, 0.5063, 0.0134], ["N", 0.0009, 0.8374, 0.0155], ["N", 0.0029, 0.3366, 0.0159], ["Ga", 0.1679, 0.6677, 0.0564], ["Ga", 0.3342, 0.0008, 0.056], ["Ga", 0.1667, 0.1668, 0.0562], ["Ga", 0.3327, 0.5001, 0.0567], ["Ga", 0.5008, 0.8341, 0.0551], ["Ga", 0.5007, 0.3334, 0.0553], ["Ga", 0.6683, 0.6688, 0.0554], ["Ga", 0.833, 0.9994, 0.0564], ["Ga", 0.6666, 0.1669, 0.0558], ["Ga", 0.8334, 0.5011, 0.0558], ["Ga", 0.9997, 0.8335, 0.0567], ["Ga", 0.0005, 0.3334, 0.0572], ["N", 0.0, 0.5, 0.07], ["N", 0.1667, 0.8333, 0.07], ["N", 0.0, 0.0, 0.07], ["N", 0.1667, 0.3333, 0.07], ["N", 0.3333, 0.6667, 0.07], ["N", 0.3333, 0.1667, 0.07], ["N", 0.5, 0.5, 0.07], ["N", 0.6667, 0.8333, 0.07], ["N", 0.5, 0.0, 0.07], ["N", 0.6667, 0.3333, 0.07], ["N", 0.8333, 0.6667, 0.07], ["N", 0.8333, 0.1667, 0.07], ["Ga", 0.0, 0.5, 0.1124], ["Ga", 0.1667, 0.8333, 0.1124], ["Ga", 0.0, 0.0, 0.1124], ["Ga", 0.1667, 0.3333, 0.1124], ["Ga", 0.3333, 0.6667, 0.1124], ["Ga", 0.3333, 0.1667, 0.1124], ["Ga", 0.5, 0.5, 0.1124], ["Ga", 0.6667, 0.8333, 0.1124], ["Ga", 0.5, 0.0, 0.1124], ["Ga", 0.6667, 0.3333, 0.1124], ["Ga", 0.8333, 0.6667, 0.1124], ["Ga", 0.8333, 0.1667, 0.1124], ["N", 0.1667, 0.6667, 0.1262], ["N", 0.3333, 1.0, 0.1262], ["N", 0.1667, 0.1667, 0.1262], ["N", 0.3333, 0.5, 0.1262], ["N", 0.5, 0.8333, 0.1262], ["N", 0.5, 0.3333, 0.1262], ["N", 0.6667, 0.6667, 0.1262], ["N", 0.8333, 1.0, 0.1262], ["N", 0.6667, 0.1667, 0.1262], ["N", 0.8333, 0.5, 0.1262], ["N", 0.0, 0.8333, 0.1262], ["N", 1.0, 0.3333, 0.1262], ["Ga", 0.1667, 0.6667, 0.1685], ["Ga", 0.3333, 1.0, 0.1685], ["Ga", 0.1667, 0.1667, 0.1685], ["Ga", 0.3333, 0.5, 0.1685], ["Ga", 0.5, 0.8333, 0.1685], ["Ga", 0.5, 0.3333, 0.1685], ["Ga", 0.6667, 0.6667, 0.1685], ["Ga", 0.8333, 1.0, 0.1685], ["Ga", 0.6667, 0.1667, 0.1685], ["Ga", 0.8333, 0.5, 0.1685], ["Ga", 0.0, 0.8333, 0.1685], ["Ga", 1.0, 0.3333, 0.1685], ["N", 0.0, 0.5, 0.1824], ["N", 0.1667, 0.8333, 0.1824], ["N", 0.0, 0.0, 0.1824], ["N", 0.1667, 0.3333, 0.1824], ["N", 0.3333, 0.6667, 0.1824], ["N", 0.3333, 0.1667, 0.1824], ["N", 0.5, 0.5, 0.1824], ["N", 0.6667, 0.8333, 0.1824], ["N", 0.5, 0.0, 0.1824], ["N", 0.6667, 0.3333, 0.1824], ["N", 0.8333, 0.6667, 0.1824], ["N", 0.8333, 0.1667, 0.1824], ["Ga", 0.0, 0.5, 0.2247], ["Ga", 0.1667, 0.8333, 0.2247], ["Ga", 0.0, 0.0, 0.2247], ["Ga", 0.1667, 0.3333, 0.2247], ["Ga", 0.3333, 0.6667, 0.2247], ["Ga", 0.3333, 0.1667, 0.2247], ["Ga", 0.5, 0.5, 0.2247], ["Ga", 0.6667, 0.8333, 0.2247], ["Ga", 0.5, 0.0, 0.2247], ["Ga", 0.6667, 0.3333, 0.2247], ["Ga", 0.8333, 0.6667, 0.2247], ["Ga", 0.8333, 0.1667, 0.2247], ["N", 0.1667, 0.6667, 0.2386], ["N", 0.3333, 1.0, 0.2386], ["N", 0.1667, 0.1667, 0.2386], ["N", 0.3333, 0.5, 0.2386], ["N", 0.5, 0.8333, 0.2386], ["N", 0.5, 0.3333, 0.2386], ["N", 0.6667, 0.6667, 0.2386], ["N", 0.8333, 1.0, 0.2386], ["N", 0.6667, 0.1667, 0.2386], ["N", 0.8333, 0.5, 0.2386], ["N", 0.0, 0.8333, 0.2386], ["N", 1.0, 0.3333, 0.2386], ["H", 0.3333, 1.0, 0.2606], ["H", 0.1667, 0.1667, 0.2606], ["H", 0.3333, 0.5, 0.2606], ["H", 0.5, 0.8333, 0.2606], ["H", 0.6667, 0.6667, 0.2606], ["H", 0.6667, 0.1667, 0.2606], ["H", 0.8333, 0.5, 0.2606], ["H", 0.0, 0.8333, 0.2606], ["H", 1.0, 0.3333, 0.2606], ["O", 0.231, 0.0328, 0.8506], ["La", 0.8051, 0.3666, 0.8537], ["La", 0.4859, 0.7515, 0.6848], ["O", 0.5337, 0.1362, 0.7749], ["Be", 0.7096, 0.5194, 0.8818], ["O", 0.1525, 0.6544, 0.9184], ["O", 0.0076, 0.2687, 0.7999], ["La", 0.6804, 0.6652, 0.7403], ["O", 0.7283, 0.0879, 0.8066], ["O", 0.186, 0.0894, 0.7888], ["O", 0.9185, 0.8823, 0.8418], ["O", 0.8701, 0.7002, 0.9593], ["O", 0.6554, 0.4825, 0.8488], ["Be", 0.3161, 0.4823, 0.9514], ["Be", 0.158, 0.1698, 0.7119], ["La", 0.7409, 0.6723, 0.817], ["Be", 0.1891, 0.1152, 0.6566], ["O", 0.742, 0.968, 0.7587], ["La", 0.0499, 0.8145, 0.8677], ["La", 0.0424, 0.7018, 0.765], ["O", 0.3428, 0.468, 0.9177], ["La", 0.3154, 0.9433, 0.9271], ["O", 0.9915, 0.4976, 0.7323], ["O", 0.3139, 0.6338, 0.9595], ["O", 0.8021, 0.5758, 0.7735], ["O", 0.853, 0.1852, 0.648], ["O", 0.163, 0.3468, 0.9603], ["Be", 0.1308, 0.6518, 0.8218], ["O", 0.8026, 0.2107, 0.7277], ["O", 0.4279, 0.4573, 0.6418], ["Be", 0.9295, 0.1891, 0.8945], ["Be", 0.7364, 0.0494, 0.7319], ["Be", 0.7086, 0.9592, 0.7909], ["O", 0.144, 0.8357, 0.9631], ["La", 0.1859, 0.4877, 0.8898], ["O", 0.8792, 0.1795, 0.9632], ["O", 0.4748, 0.9914, 0.6472], ["O", 0.5209, 0.9851, 0.8983], ["O", 0.1913, 0.8467, 0.6463], ["Be", 0.3331, 0.7227, 0.853], ["Be", 0.8038, 0.444, 0.6586], ["Be", 0.9865, 0.3405, 0.6563], ["O", 0.2045, 0.266, 0.7375], ["O", 0.8043, 0.3975, 0.6919], ["O", 0.2592, 0.4624, 0.7789], ["Be", 0.0018, 0.8718, 0.72], ["La", 0.2132, 0.5019, 0.7296], ["Be", 0.2936, 0.8693, 0.7234], ["La", 0.4773, 0.382, 0.684], ["O", 0.9302, 0.8366, 0.7527], ["O", 0.0297, 0.4903, 0.9629], ["O", 0.3299, 0.8725, 0.7607], ["La", 0.0047, 0.0682, 0.763], ["O", 0.6495, 0.8298, 0.8099], ["O", 0.473, 0.5188, 0.9628], ["O", 0.7837, 0.3226, 0.8009], ["La", 0.3158, 0.9849, 0.8085], ["La", 0.8931, 0.5471, 0.9294], ["O", 0.6853, 0.8396, 0.6479], ["O", 0.6534, 0.5773, 0.9059], ["Be", 0.8478, 0.0033, 0.9483], ["O", 0.2734, 0.7319, 0.7058], ["O", 0.5004, 0.0236, 0.9592], ["O", 0.027, 0.028, 0.7143], ["O", 0.1116, 0.5575, 0.7963], ["La", 0.6976, 0.1497, 0.9271], ["O", 0.8119, 0.1773, 0.8716], ["Be", 0.3148, 0.4996, 0.6514], ["La", 0.6108, 0.9641, 0.8548], ["La", 0.0636, 0.6817, 0.6823], ["Be", 0.8557, 0.2333, 0.8007], ["O", 0.0468, 0.0208, 0.6436], ["O", 0.5554, 0.1505, 0.8337], ["O", 0.427, 0.7056, 0.875], ["O", 0.3493, 0.1706, 0.9053], ["O", 0.8945, 0.771, 0.6955], ["O", 0.9665, 0.3342, 0.9165], ["La", 0.8747, 0.9994, 0.6744], ["La", 0.4295, 0.7045, 0.7856], ["O", 0.0284, 0.34, 0.6907], ["La", 0.0898, 0.133, 0.8365], ["O", 0.1696, 0.6274, 0.8524], ["O", 0.5495, 0.5748, 0.7856], ["O", 0.1465, 0.3656, 0.6438], ["O", 0.9786, 0.9813, 0.9613], ["Be", 0.774, 0.6715, 0.6758], ["O", 0.3284, 0.1273, 0.6465], ["O", 0.0949, 0.7672, 0.8155], ["O", 0.205, 0.217, 0.681], ["O", 0.6827, 0.9706, 0.7026], ["O", 0.1361, 0.8496, 0.7204], ["O", 0.8801, 0.5838, 0.8788], ["O", 0.8206, 0.609, 0.65], ["O", 0.3374, 0.6472, 0.6445], ["Be", 0.9132, 0.3614, 0.7102], ["O", 0.9585, 0.4655, 0.646], ["O", 0.4641, 0.6714, 0.7362], ["O", 0.6996, 0.3509, 0.9587], ["O", 0.3208, 0.3082, 0.8282], ["O", 0.6696, 0.3454, 0.8959], ["O", 0.318, 0.1674, 0.9602], ["O", 0.0661, 0.896, 0.9162], ["Be", 0.0099, 0.85, 0.9499], ["La", 0.5103, 0.3564, 0.9353], ["La", 0.553, 0.7027, 0.9207], ["Be", 0.1664, 0.3399, 0.6774], ["Be", 0.6345, 0.1696, 0.8036], ["La", 0.7269, 0.3619, 0.7522], ["O", 0.4435, 0.0292, 0.7177], ["Be", 0.0056, 0.3321, 0.9506], ["La", 0.6378, 0.1481, 0.6821], ["O", 0.6275, 0.618, 0.6892], ["La", 0.1375, 0.1444, 0.9253], ["La", 0.3765, 0.3381, 0.7776], ["O", 0.6538, 0.3283, 0.647], ["O", 0.3913, 0.8277, 0.8276], ["O", 0.5521, 0.4043, 0.734], ["Be", 0.1708, 0.612, 0.9487], ["Be", 0.121, 0.4248, 0.7939], ["O", 0.311, 0.4788, 0.6865], ["Be", 0.4505, 0.0234, 0.751], ["Be", 0.331, 0.9844, 0.649], ["O", 0.6943, 0.8792, 0.9578], ["O", 0.8656, 0.0533, 0.9155], ["La", 0.4437, 0.2571, 0.861], ["O", 0.0836, 0.2327, 0.8809]]}, "definitions": "The barrier for holes is the channel's valence edge less the insulator's, and that for electrons is the insulator's conduction edge less the channel's. By our own rule, the glass's valence edge passes over one filled level for every 20 anions, which in oxides usually puts it 0.2 to 0.7 eV under the highest, and with nitrogen can put it further. Its conduction edge passes over up to as many empty levels that are spread over fewer than ten atoms.", "run_times": ["r²SCAN and HSE06 on the channel's crystal (4 atoms): 11 s on 16 vCPUs (Intel Xeon).", "melt, quench and vibrations of the glass with PET-MAD, 6 runs (108 atoms): 2,300 to 4,019 s each on 4 vCPUs (AMD EPYC).", "r²SCAN relaxation of the glass in the DFT code, 6 runs (108 atoms): 173 to 615 s each on 16 vCPUs (AMD EPYC, Intel Xeon).", "levels of the glass in the DFT code, once with HSE06 and twice with dielectric-dependent PBE0, 6 runs (108 atoms): 226 to 389 s each on 16 vCPUs (AMD EPYC, Intel Xeon).", "melt and quench of the insulator on the channel with PET-MAD, 10 runs (294 atoms): 801 to 4,355 s each on 16 vCPUs (AMD EPYC, Intel Xeon).", "r²SCAN relaxation of the stack in the DFT code, 10 runs (384 atoms): 479 to 1,226 s each on 16 vCPUs (AMD EPYC, Intel Xeon)."]}